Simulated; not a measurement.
{"formula": "Sb2S6O21", "space_group": "P-1", "property": "point defect", "of": {"defect": "Co on Sb's site", "site_is_one_of": [["Sb", "2i", 0.211, 0.4079, 0.2856], ["Sb", "2i", 0.2356, 0.0819, 0.7436]]}, "method": {"name": "r²SCAN+rVV10 supercell at one k-point, searched from several starting structures in PBEsol, corrected for its size, and set against HSE06's band edges", "program": "VASP 6.6.1, with our DFT code for the band edges and the permittivity, and pydefect 0.10.1 for the correction", "known_error": "Twenty-nine levels of Ti to Cu, nearly all in tetrahedral semiconductors, were 0.2 eV from measured ones on average, but both in gaps of over 3.5 eV were 0.8 too high; formation energies were 0.5 eV off for Schottky and Frenkel pairs, nearly all in halides, and a like calculation of neutral oxygen vacancies was 0.8 eV off."}, "notes": ["Charges from +4 to −2 were calculated, in a supercell of 116 atoms whose images lie 11.1 Å apart. There, at one mean-value k-point, away from Γ, VASP relaxed 33 defect structures with PBEsol, and then, with r²SCAN+rVV10, the best at each charge that the defect held. A relaxation stops, often at its first step in the second functional, once it is predicted to gain under 4 meV more in the first or 8 meV in the second, and that gain is counted. One that runs out of steps may have up to 50 meV left. The size correction (after Kumagai and Oba) uses a static permittivity of 7 to 22 by axis.", "An electron that might trap itself beside it wasn't sought. Only the nearest neighbours are listed, so longer bonds may be left out.", "The remaining notes are on the crystal's structure and ground state.", "The gap in r²SCAN+rVV10 is typically 20 to 30% too narrow, by our tests.", "With spin–orbit coupling a gap in r²SCAN+rVV10 is usually too narrow, so it needn't be nearer the real one than the gap without."], "caution": "Some of these results are doubtful; see the notes after them.", "values": {"stable_charges": null, "transition_levels": null, "formation_energy_with_fermi_level_at_valence_band_top_eV": null, "formation_energy_with_fermi_level_in_mid_gap_eV": null}, "structure": {"cell": {"a": 6.625, "b": 9.602, "c": 12.172, "alpha": 87.78, "beta": 83.79, "gamma": 83.77}, "sites": [["Sb", "2i", 0.211, 0.4079, 0.2856], ["Sb", "2i", 0.2356, 0.0819, 0.7436], ["S", "2i", 0.0878, 0.3231, 0.9243], ["S", "2i", 0.1097, 0.7005, 0.4563], ["S", "2i", 0.2863, 0.0247, 0.2078], ["S", "2i", 0.3464, 0.4357, 0.7556], ["S", "2i", 0.4301, 0.8091, 0.9096], ["S", "2i", 0.4722, 0.7721, 0.5469], ["O", "2i", 0.0026, 0.2937, 0.4357], ["O", "2i", 0.0548, 0.3405, 0.0404], ["O", "2i", 0.0667, 0.6255, 0.1454], ["O", "2i", 0.0818, 0.8239, 0.3876], ["O", "2i", 0.0891, 0.5694, 0.4009], ["O", "2i", 0.1129, 0.9655, 0.176], ["O", "2i", 0.1753, 0.1752, 0.8983], ["O", "2i", 0.2331, 0.5619, 0.7216], ["O", "2i", 0.2485, 0.1334, 0.2879], ["O", "2i", 0.272, 0.8993, 0.8556], ["O", "2i", 0.287, 0.4109, 0.8865], ["O", "2i", 0.299, 0.311, 0.7024], ["O", "2i", 0.3269, 0.8427, 0.6272], ["O", "2i", 0.3511, 0.6753, 0.4738], ["O", "2i", 0.3797, 0.7828, 0.0238], ["O", "2i", 0.3799, 0.092, 0.0929], ["O", "2i", 0.4093, 0.1442, 0.5287], ["O", "2i", 0.4009, 0.3499, 0.4057], ["O", "2i", 0.4305, 0.562, 0.2495], ["O", "2i", 0.448, 0.9139, 0.2375], ["O", "2i", 0.4889, 0.311, 0.1562]], "relaxed_in": "r²SCAN+rVV10", "starting_structure": "a measured one from the Crystallography Open Database"}, "ground_state": {"method": "r²SCAN+rVV10", "program": "our DFT code", "energy_above_hull_meV_per_atom": 0, "magnetic_order": "none"}, "notes_on_the_results": {"notes": ["The band edges are HSE06's, by our DFT code, 6.0 eV apart. Aligned by the mean electrostatic potential, HSE06's valence-band top lies 0.66 eV below r²SCAN+rVV10's, and its conduction-band bottom 0.37 eV above r²SCAN+rVV10's, whose gap is 4.95 eV with the supercell's settings. These values leave out spin–orbit coupling, which narrows the ground state's gap by 0.16 eV. Unless it is said below, a deep level stays put while those edges move, so its depth changes by that edge's shift.", "The defect's levels aren't settled, since at a charge of +3, +1 and −1 a run didn't finish or didn't settle, and at a charge of +4, +2 and −2 the whole cell rearranged. Started from the same rearrangement, the perfect supercell gains nothing that matters in PBEsol, so the rearrangement is the defect's own, and reaches too far for this cell.", "The study goes on without counting those runs of the defect, so none of the numbers below is settled. That leaves no calculated state at a charge of +4, +3, +2 and −2, though one there may be stable. It may lie far lower, so any formation energy below may be far too high, and any charge beyond those that were calculated is a guess. As the Fermi level rises through the gap, the defect's charge goes from +1 to 0, then −1. (+1/0) lies 0.06 eV above the valence-band top and 5.91 eV below the conduction-band bottom. (0/−1) lies 1.50 eV above the valence-band top and 4.48 eV below the conduction-band bottom.", "At a charge of 0, with four unpaired electrons and 77% of the atoms' spin on one Co, it has 5 O at 1.86 to 2.24 Å, where Sb had 5 O at 2.10 to 2.49 Å, and lies 0.7 Å off the site. At a charge of −1, with three unpaired electrons and 93% of the atoms' spin on one Co, it has 5 O at 1.97 to 2.36 Å, where Sb had 5 O at 2.10 to 2.49 Å, and lies 0.6 Å off the site. At a charge of +1, with one unpaired electron and 63% of the atoms' spin on one Co, it has 6 O at 1.83 to 2.07 Å, where Sb had 5 O at 2.10 to 2.49 Å (of which 2 O are now 3.62 to 3.80 Å away), and lies 1.2 Å off the site, and 2 O atoms have moved 1.3 to 1.4 Å towards the defect's site.", "Formation energy, not settled: 0.33 eV with the Fermi level in mid-gap (1.76 eV at the valence-band top and −2.66 eV at the conduction-band bottom), under the conditions of growth that favour the defect most, with chemical potentials, counted from the elements at 0 K, of −3.36 eV for Co and −3.74 eV for Sb, in equilibrium with O₂ gas at 1000 K and 1 bar, solid SO₃ from the Materials Project and solid CoS₂O₇ from our own calculations. Where the energy is below zero, the defect would form until it had moved the Fermi level.", "At a charge of 0 the defect can capture an electron from the conduction-band bottom, which frees 4.48 eV. Its luminescence isn't settled, since its levels aren't, so these numbers are only for information. The atoms then move, by 5.2 amu^½ Å in mass-weighted distance, and give 1.22 eV to phonons, so the emission peaks at 3.26 eV. Of that relaxation, 0.44 eV is the correction for the cell's size, mostly for the ions' polarisation beyond it. The motion and its forces are only those within the cell. By the forces that set off that motion, the phonons' mean energy is 77 meV, and so the Huang–Rhys factor is 16. That makes the band 0.72 eV wide at half its height in the cold, and 0.76 eV at 300 K. The two states' parabolas cross 2.2 eV up, which is the classical barrier to capture without light. Any error in HSE06's gap passes into these energies.", "At a charge of +4, +3, +1, 0, −1 and −2 at least one starting structure didn't settle, or rearranged the whole cell, and is left out. It didn't settle on every site, so a lower one may have been missed. Where Co has a partly filled d or f shell, its levels are less sure, since r²SCAN misplaces such a shell. (+1/0) lies inside r²SCAN+rVV10's own valence band, and is in the gap only if it really stays put while that edge moves to HSE06's.", "These further numbers aren't settled. States at a charge of +4, +2 and −2 aren't counted, since the whole cell rearranged. If they are counted, then by r²SCAN+rVV10's own states, at +4, +3, +2, +1, 0, −1 and −2, (+4/0) lies 0.69 eV above the valence-band top, (−1/−2) lies 0.60 eV below the conduction-band bottom and the uncounted state at a charge of +2 misses being stable by 0.08 eV.", "The remaining notes are on the crystal's structure and ground state.", "The ground state's band edges weren't searched for again with spin–orbit coupling, so its gap with that may be too wide."]}, "run_times": {"this_property": ["Our DFT code, r²SCAN single point, 2 runs (58 atoms): 12 s (12 k-points) and 37 s (60 k-points) on 16 vCPUs (AMD EPYC).", "Our DFT code, r²SCAN single point with band energies, 3 runs (58 atoms): from 29 s (30 k-points, bands at 4 k-points) to 54 s (12 k-points, bands at 87 k-points) on 16 vCPUs (AMD EPYC), summing to 2.1 min.", "Our DFT code, HSE06 single point with band energies (58 atoms, 8 k-points, bands at 4 k-points): 6.4 min on 32 vCPUs (AMD EPYC).", "Our DFT code, r²SCAN DFPT Γ-point phonons, permittivity and Born charges with their ground state (58 atoms, 12 k-points, further k-points of its own for the field's response): 4.3 min on 16 vCPUs (AMD EPYC).", "pydefect, finite-size charge corrections, 29 runs: 2 to 4 s each on 4 vCPUs, summing to 73 s.", "Its runs, timed or not, include those on the perfect crystal, and any on an element, but not those behind its hull of competing phases."]}}